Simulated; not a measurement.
{"formula": "Tl2ScIO8", "space_group": "Cmmm", "property": "spin–orbit splittings at the band edges", "method": {"name": "r²SCAN with spin–orbit coupling", "program": "dft", "known_error": "In our tests on 11 semiconductors with no atom heavier than tellurium, r²SCAN's split-off energies were typically 5% under the measured ones (in Carrier and Wei, arXiv:cond-mat/0403409), while its gaps are usually too narrow, and its spin splittings have had only one test against measurement (Sakano et al., arXiv:1205.3005)."}, "notes": ["The bands, and so the gap, were made self-consistent with spin–orbit coupling, with no atom moved.", "The crystal has an inversion, which with time reversal keeps every level twofold, so no band's spins are split.", "Coordinates of k are in the reciprocal axes of the conventional cell."], "values": {"r²SCAN_gap_without_the_coupling_eV": 0.76, "r²SCAN_gap_with_the_coupling_eV": 0.76, "valence_top_at": "near k = (0, 0.5, 0.5)", "conduction_bottom_at": "Γ", "valence_spin_splitting_meV": 0, "valence_spin_splitting_coefficient_α_eV_Å": 0, "conduction_spin_splitting_meV": 0, "conduction_spin_splitting_coefficient_α_eV_Å": 0}, "structure": {"cell": {"a": 6.833, "b": 7.187, "c": 6.542}, "sites": [["Tl", "4k", 0, 0, 0.2469], ["Sc", "2b", 0.5, 0, 0], ["I", "2c", 0.5, 0, 0.5], ["O", "4g", 0.2076, 0, 0], ["O", "4h", 0.2205, 0, 0.5], ["O", "8n", 0, 0.3267, 0.2838]], "relaxed_in": "r²SCAN", "starting_structure": "a calculated one from the Alexandria database"}, "ground_state": {"method": "r²SCAN", "program": "dft", "energy_above_hull_meV_per_atom": 65, "magnetic_order": "none"}, "notes_on_the_results": {"notes": ["Without the coupling, neither edge is a threefold level that lies clear of the other bands, so no split-off energy is given.", "The remaining notes are on the crystal's structure and ground state.", "The crystal's relaxation began in space group P2/m with 12 atoms in the primitive cell, and ended within 0.03 Å of the higher symmetry of space group Cmmm.", "At its size, the gap in r²SCAN is typically 20 to 40% too narrow, by our tests, and can be under half the real one."]}, "run_times": {"this_property": ["r²SCAN+SOC single point with band energies (12 atoms, 96 k-points, with a search for the band edges over many further k-points): 14 s on 16 vCPUs (Intel Xeon)."]}}